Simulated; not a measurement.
{"formula": "BiCdSe2Br", "space_group": "Pnma", "property": "band gap", "method": {"name": "HSE06, without phonons or spin–orbit coupling, but for the values that name the coupling", "program": "dft", "known_error": "In our tests on 56 compounds of Tl, Pb or Bi, HSE06 without spin–orbit coupling missed the measured gap by 0.5 eV on average, and was usually too wide."}, "notes": ["The change that spin–orbit coupling makes to the gap is from HSE06 made self-consistent with it.", "HSE06's band edges weren't searched for again with the coupling, so its gap with that may really be narrower.", "In our tests on 16 gaps under 4 eV, HSE06 with the coupling was 0.2 eV narrower than measured on average, and it can be 1 eV narrower in an ionic crystal."], "caution": "The crystal's structure or ground state is in some doubt; see the notes after the results.", "structure": {"cell": {"a": 10.003, "b": 4.123, "c": 13.123}, "sites": [["Bi", "4c", 0.1926, 0.25, 0.0279], ["Cd", "4c", 0.4945, 0.25, 0.7634], ["Se", "4c", 0.2511, 0.25, 0.6703], ["Se", "4c", 0.4446, 0.25, 0.3862], ["Br", "4c", 0.0743, 0.25, 0.3961]], "relaxed_in": "r²SCAN+rVV10", "starting_structure": "a measured one from the Crystallography Open Database"}, "values": {"band_gap_eV": 2.2, "gap_type": "direct", "valence_top_at": "Γ", "conduction_bottom_at": "Γ", "least_direct_gap_eV": 2.2, "band_gap_with_spin_orbit_eV": 1.68, "least_direct_gap_with_spin_orbit_eV": 1.68}, "ground_state": {"method": "r²SCAN+rVV10", "program": "dft", "energy_above_hull_meV_per_atom": 0, "band_gap_eV": 1.83, "band_gap_with_spin_orbit_eV": 1.35, "magnetic_order": "none"}, "notes_on_the_results": {"notes": ["The remaining notes are on the crystal's structure and ground state.", "The ground state's band edges weren't searched for again with spin–orbit coupling, so its gap with that may be too wide."]}, "run_times": {"this_property": ["HSE06 single point with band energies (20 atoms, 24 k-points, bands at 8 k-points): 35 s on 32 vCPUs (AMD EPYC).", "HSE06 single point (20 atoms, 8 k-points): 16 s on 16 vCPUs (AMD EPYC).", "HSE06+SOC single point (20 atoms, 8 k-points): 82 s on 32 vCPUs (AMD EPYC).", "Together these used 67 vCPU-minutes."]}}